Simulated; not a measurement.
{"material": "Ag₃In", "family": "alloyed compounds of solder joints and wire bonds", "design": {"compound": "Ag3In", "pad_additive": "none", "pad_percent": 30, "solder_additive": "none", "solder_percent": 40}, "formula": "Ag3In", "started_from": "a measured structure of the plain compound (Campbell et al., Canadian Journal of Chemistry, 1970; Crystallography Open Database 1510013)", "space_group_of_that_start": "Pm-3m", "method": "r²SCAN, at 0 K, with the cell and atoms relaxed and without spin–orbit coupling", "check_against_measurements": {"summary": "For plain compounds the change of volume passed its check against diffraction, where differences between two missed by 1.6 percentage points (root mean square, 106 crystals), or 2.1 for those of Fe and Co (19). So did an additive's effect on it in alloys without Fe or Co, missing by 0.8 in 10 series. The heat was compared with calorimetry on 52 crystals, and on 11 additions, whose effects it missed by 3.7 kJ for each mole of atoms, against a bar of 2.5, and the energy above rivals is unchecked.", "properties": {"change of volume": {"bar": "missed, with an error in an additive's effect of 1.01 percentage points in alloys with Fe or Co, the only ones that missed, against a bar of 1 and 1.7 for predicting no change", "least_change_taken_as_resolved": "2.2 percentage points"}, "heat of reaction": {"bar": "missed, with an error in a change of 11 kJ for each mole of atoms, against a bar of 8 and 27 for predicting no change", "least_change_taken_as_resolved": "11.1 kJ/mol of atoms"}}}, "warnings": "The compound is in the lowest of the ordered structures that were tried, which isn't always the one that is known, and it may form only when hot or under pressure. Most measured compounds of Cu, Ni, Fe and Co give out more heat than is calculated, so a positive heat needn't mean that one doesn't form. The rivals are the elements and a list of binary compounds, calculated in the same way, with no solid solutions or ternary compounds. Phonons aren't tested.", "volume_change_on_forming_from_the_solid_elements_percent": -6.12, "heat_of_formation_kJ_per_mole_of_atoms": -3.97, "energy_above_its_rivals_kJ_per_mole_of_atoms": 0.43, "rivals_lowest_mixture_by_shares_of_the_atoms": {"Ag": 0.188, "Ag9In4": 0.812}, "largest_move_of_an_atom_on_relaxing_angstrom": 0.0, "largest_strain_of_the_cells_shape_percent": 0.0, "passes_the_test_of_stability": true, "test_of_stability": "On relaxing, no atom moves by over 0.6 Å and the cell's shape strains by at most 12%. The crystal also lies at most 5 kJ for each mole of atoms above its rivals, or, if the compound without additives already lies above its own rivals, at most 5 kJ more than that.", "volume_cubic_angstrom_per_atom": 18.339, "density_g_per_cm3": 9.924, "structure_before_relaxing": {"cell_angstrom": [[4.144, 0.0, 0.0], [0.0, 4.144, 0.0], [0.0, 0.0, 4.144]], "symbols": ["Ag", "Ag", "Ag", "In"], "fractional_positions": [[0.0, 0.5, 0.5], [0.5, 0.0, 0.5], [0.5, 0.5, 0.0], [0.0, 0.0, 0.0]]}, "structure_after_relaxing": {"cell_angstrom": [[4.1861, 0.0, 0.0], [0.0, 4.1861, 0.0], [0.0, 0.0, 4.1861]], "symbols": ["Ag", "Ag", "Ag", "In"], "fractional_positions": [[0.0, 0.5, 0.5], [0.5, -0.0, 0.5], [0.5, 0.5, -0.0], [0.0, -0.0, -0.0]]}, "unused_percentage": "Where the design's additive is \"none\", nothing is added, and the percentage beside it has no effect.", "run_times": ["r²SCAN relaxation of the cell, 2 runs (4 atoms): 21 to 23 s each on 4 vCPUs (Intel Xeon).", "r²SCAN bands in the DFT code (4 atoms): 4 s on 16 vCPUs (AMD EPYC)."]}